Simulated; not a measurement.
{"formula": "CoNbTe2", "space_group": "P3m1", "property": "band gap", "method": {"name": "HSE06, without phonons or spin–orbit coupling, but for the values that name the coupling", "program": "dft", "known_error": "In our tests on eight compounds of Cr, Fe, Co or Ni without moments, HSE06's gap was always wider than the measured one, by 0.5 to 2.3 eV, about as much as it lay above plain r²SCAN's."}, "notes": ["If this gap lies between the filled and the empty d levels of Co, HSE06 may overstate it, since in pyrite it sets such levels over 1 eV farther apart than GW does (Zhang and Jiang, 2021, Front. Chem. 9, 747972).", "HSE06's band edges were sought on its k-mesh, at points where the ground state's bands lie at or near their edges, and where its own levels pointed to a narrower gap. So a place that symmetry doesn't fix is usually taken from those bands, and is only rough.", "The change that spin–orbit coupling makes to the gap is from HSE06 made self-consistent with it.", "Coordinates of k are in the reciprocal axes of the conventional cell."], "structure": {"cell": {"a": 3.987, "c": 6.887}, "sites": [["Co", "1a", 0, 0, 0], ["Nb", "1b", "1/3", "2/3", 0.1216], ["Te", "1a", 0, 0, 0.3644], ["Te", "1c", "2/3", "1/3", 0.8307]], "relaxed_in": "r²SCAN+rVV10", "starting_structure": "a guess, made by putting other elements into another crystal's structure, and relaxing or resizing it with learned potentials"}, "values": {"band_gap_eV": 0.85, "gap_type": "indirect", "valence_top_at": "near k = (0.04, 0.04, 0)", "conduction_bottom_at": "near k = (0, 0.24, 0.39)", "least_direct_gap_eV": 1.26, "least_direct_gap_at": "near k = (0.14, 0, 0)", "band_gap_with_spin_orbit_eV": 0.76, "least_direct_gap_with_spin_orbit_eV": 1.18}, "ground_state": {"method": "r²SCAN+rVV10", "program": "dft", "energy_above_hull_meV_per_atom": 0, "band_gap_eV": 0.55, "band_gap_with_spin_orbit_eV": 0.49, "magnetic_order": "none"}, "run_times": {"this_property": ["HSE06 single point with band energies, 2 runs (4 atoms): 12 s (75 k-points, bands at 3 k-points) and 16 s (196 k-points, bands at 7 k-points) on 16 vCPUs (AMD EPYC).", "HSE06 single point (4 atoms, 196 k-points): 9 s on 16 vCPUs (AMD EPYC).", "HSE06+SOC single point with band energies (4 atoms, 75 k-points, bands at 3 k-points): 61 s on 16 vCPUs (AMD EPYC).", "Together these used 26 vCPU-minutes."]}}